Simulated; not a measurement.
{"material": "amorphous SiO₂/largely crystalline HfO₂ with an oxide layer of 50% Sr and 50% Zr, at 10.9×10¹⁴ cations/cm²", "family": "thinner and thicker dipole layers between amorphous silica and largely crystalline hafnia", "design": {"dopant": "Zr", "codopant": "Sr", "share": 50, "cations": 12}, "added_cations_1e14_per_cm2": {"Sr": 5.44, "Zr": 5.44}, "method": "Learned potentials made this structure. NEP89 quenched the two films, and PET-MAD relaxed them, and then, with every mass set to 25 u, melted the middle of the stack at 5000 K, held it at 3200 K for 4.5 ps, cooled it to 1400 K in 9 ps and then to 100 K, and relaxed it. r²SCAN at 500 eV (PAW, Γ point, dipole correction) then relaxed it for up to 12 steps, towards 0.12 eV/Å. Atoms tagged 0 stayed where the potentials put them, and those tagged 2 moved as one body. The undoped stacks' and crystalline oxides' values were calculated beforehand in the DFT code, with the same PAW files. A threshold shift is the vacuum step of a blank, which is the same stack with a layer of HfO₂, less this stack's. The blank's layer has as many cations as this one. What HSE06 adds to the blank is taken from a blank with eight. No cell was tested for whether bonds still join the silica to the hafnia.", "check_against_measurements": "At this dose the method failed its check. With La, Al and Y, mean shifts from the blank were 0.37 V off, where predicting no shift gives 0.29, though the three came out in the measured order. From the stack with no layer, which wasn't the check's zero, they were 0.20 V off. The measured values were interpolated or scaled from other doses, and the other elements and quantities are unchecked at this one. Measured with Sr alone, in other stacks: the most negative of five caps of unknown dose (Kirsch et al., Applied Physics Letters, 2008), whose shifts were 0.25 to 0.6 V in size (Sivasubramani et al., VLSI Symposium 2007). No measured shift was compared for Zr.", "limits": "There is no silicon channel, gate metal or fixed charge, and the layer was put at the interface by hand. The potentials have no explicit long-range electrostatics. PET-MAD's energies favour large dipoles more than r²SCAN's do, so it probably exaggerates differences between layers. The slab's free faces can set its gap. The melt's height is fixed by an assumed volume for each oxide, which the added thickness mostly repeats.", "note": "This is one small glass. Its step scatters from glass to glass by 0.6 to 1.2 V, depending on the layer, so only the mean of many is a prediction. A state's shares are as the DFT code divides it among the atoms, and another division would give other shares.", "zero_of_the_shifts": "The blank only adds HfO₂ to HfO₂, which should shift nothing, yet its vacuum step lies 0.41 ± 0.05 V from that of the stack with no layer, for an unknown cause. So the zero of these shifts is unsure by about that much, and those from the blank were mostly more negative than the measured ones.", "threshold_shift_of_all_cells_V": {"mean": -0.906, "standard_error": 0.074, "cells": 127, "mean_from_the_stack_with_no_layer": -0.501}, "r2SCAN": {"vacuum_step_hafnia_less_silica_eV": -0.998, "slab_gap_eV": 4.057, "highest_filled_state_shares": {"O": 0.94, "Si": 0.03, "Hf": 0.0, "Zr": 0.01, "Sr": 0.01}, "lowest_empty_state_shares": {"O": 0.42, "Si": 0.0, "Hf": 0.36, "Zr": 0.19, "Sr": 0.02}, "threshold_shift_V": -0.872, "largest_force_left_eV_per_angstrom": 0.114, "dopants": {"Sr": {"effective_coordination_number": 5.99, "oxygen_bond_angstrom": 2.606, "share_of_its_oxygens_on_Si": 0.58, "share_of_its_oxygens_on_Hf": 0.3}, "Zr": {"effective_coordination_number": 5.41, "oxygen_bond_angstrom": 2.086, "share_of_its_oxygens_on_Si": 0.21, "share_of_its_oxygens_on_Hf": 0.58}}, "Si_O_Si_bridges": 43, "oxygens_on_one_Si": 11, "O_O_bonds": 0}, "structure_from_the_learned_potentials": {"cell_angstrom": [10.5, 10.5, 30.0], "elements": "O Si Si O Si Si O O O O O O O O Si Si O Si O O Si O Si O O O O O O O O O Si Si Si Si O Si O O O O O O O O O Si Si Si O O Si O Si Si Si O O Si O Si O O O O O O O O Si O O O O Hf O Hf Hf O O Hf O O Hf O O O O O O O O O Hf O O O O Hf Hf O Hf Hf Hf O O Hf O Hf O O Hf Hf Hf O Hf O Hf Hf O Hf O O O O O O O O O O O O Hf O O Hf O O Hf Hf O O Zr Sr Sr O Sr O O O O O O Zr O Zr O O O O O O Zr Sr O Sr Zr Sr O Zr O O", "tags": "001111010100100111101010100001111000001110011111100001000101111000001001212112212111211222221112121212211222212222211212111111122121111222211212111111111111111111111111111111", "positions_angstrom": [[3.792, 8.636, 7.48], [7.759, 6.128, 5.748], [9.276, 1.142, 9.23], [4.441, 9.208, 12.064], [10.461, 8.732, 8.685], [0.516, 8.049, 11.463], [2.529, 9.743, 5.551], [4.112, 4.998, 9.662], [0.84, 8.974, 7.355], [9.518, 7.45, 8.577], [9.82, 1.981, 7.883], [0.315, 0.647, 5.863], [0.953, 8.423, 9.936], [5.934, 2.507, 5.457], [5.158, 8.145, 8.222], [0.897, 2.307, 14.381], [8.787, 4.768, 12.35], [3.199, 1.186, 8.874], [6.03, 0.855, 13.162], [5.305, 6.587, 7.839], [10.136, 0.541, 12.14], [7.894, 6.068, 7.358], [4.24, 3.469, 10.356], [7.062, 10.428, 5.411], [5.693, 2.798, 9.931], [6.581, 5.103, 5.299], [7.075, 1.338, 7.609], [5.059, 8.904, 5.174], [7.426, 7.683, 5.338], [4.959, 8.288, 9.807], [1.666, 7.304, 12.288], [7.798, 1.486, 9.809], [8.518, 5.973, 11.257], [0.003, 4.905, 5.886], [1.467, 10.311, 6.636], [2.9, 5.617, 5.68], [6.392, 8.9, 7.479], [5.436, 4.038, 5.765], [5.826, 0.108, 10.086], [3.005, 2.565, 9.763], [0.346, 1.521, 15.616], [0.161, 3.307, 5.733], [8.515, 2.015, 5.56], [7.056, 6.608, 11.392], [8.581, 0.308, 12.731], [10.142, 1.233, 10.646], [0.11, 9.487, 12.105], [9.475, 4.843, 13.894], [6.175, 1.437, 9.032], [7.073, 1.446, 5.991], [10.377, 5.223, 7.485], [4.625, 1.343, 8.189], [3.629, 8.592, 5.845], [8.816, 5.25, 9.788], [6.535, 8.962, 5.84], [9.963, 1.967, 6.263], [4.356, 5.309, 8.104], [0.677, 1.364, 13.022], [9.2, 5.596, 5.165], [7.393, 0.572, 13.953], [3.201, 10.454, 9.971], [4.514, 9.727, 10.573], [9.424, 9.994, 8.949], [1.372, 5.433, 5.212], [4.016, 4.548, 5.093], [2.956, 5.472, 7.306], [5.168, 4.098, 7.38], [2.117, 0.875, 7.71], [2.554, 2.532, 14.449], [3.246, 7.139, 5.273], [9.157, 5.873, 8.338], [7.21, 9.942, 15.095], [4.398, 7.654, 24.907], [2.814, 4.444, 19.397], [0.901, 10.468, 24.862], [6.165, 0.19, 20.743], [2.521, 6.954, 18.335], [0.9, 3.848, 23.372], [4.401, 9.1, 23.385], [9.618, 9.539, 19.304], [6.152, 5.263, 22.89], [2.86, 5.638, 20.932], [4.45, 6.68, 20.365], [8.001, 6.612, 21.0], [4.399, 3.847, 23.374], [7.824, 3.893, 17.579], [6.341, 9.595, 19.098], [6.152, 0.013, 22.9], [0.899, 5.214, 24.847], [7.898, 10.468, 24.861], [7.902, 5.215, 24.847], [2.65, 5.262, 22.891], [0.051, 4.562, 18.859], [7.911, 4.087, 20.626], [2.571, 0.092, 20.771], [7.897, 2.41, 24.903], [5.476, 4.453, 18.961], [7.897, 7.655, 24.905], [7.865, 1.372, 20.855], [6.149, 6.51, 24.477], [7.898, 8.139, 19.47], [4.398, 2.408, 24.905], [0.9, 9.102, 23.387], [1.053, 2.81, 19.596], [7.69, 2.572, 19.105], [2.651, 2.733, 23.09], [9.65, 7.987, 23.095], [7.9, 9.101, 23.386], [9.649, 0.014, 22.905], [6.258, 5.406, 20.678], [6.149, 7.987, 23.094], [2.649, 0.014, 22.902], [9.649, 6.508, 24.477], [9.648, 1.266, 24.486], [2.649, 6.51, 24.477], [0.906, 9.31, 21.194], [9.775, 5.541, 20.603], [0.9, 2.41, 24.901], [9.603, 0.354, 20.801], [6.149, 1.262, 24.484], [0.876, 8.822, 17.326], [0.821, 8.269, 19.3], [4.297, 10.323, 16.473], [4.395, 9.813, 21.271], [0.82, 4.062, 21.241], [5.718, 3.906, 14.483], [0.855, 1.331, 21.007], [9.649, 2.735, 23.091], [4.404, 10.466, 24.859], [1.054, 6.645, 20.702], [4.401, 5.214, 24.847], [4.879, 7.981, 17.169], [9.626, 6.979, 19.052], [2.965, 1.788, 19.752], [6.303, 9.799, 17.017], [9.65, 5.262, 22.889], [6.148, 2.734, 23.091], [7.898, 3.849, 23.372], [2.65, 7.988, 23.095], [4.474, 4.287, 21.386], [4.173, 2.96, 18.541], [2.65, 1.265, 24.485], [7.829, 9.355, 21.23], [0.9, 7.654, 24.906], [1.586, 6.78, 14.395], [7.554, 9.063, 11.086], [8.853, 6.208, 16.794], [2.488, 8.439, 15.08], [9.647, 0.071, 16.95], [3.151, 5.597, 14.1], [7.857, 8.517, 17.355], [9.692, 1.874, 19.134], [7.929, 1.96, 14.588], [5.712, 1.838, 19.528], [0.883, 5.913, 16.104], [6.984, 3.066, 15.974], [0.185, 3.749, 13.992], [3.884, 3.94, 15.118], [3.714, 5.069, 16.863], [4.958, 2.756, 16.655], [6.587, 6.652, 18.934], [7.272, 1.219, 17.344], [9.572, 7.247, 11.374], [8.324, 4.602, 14.997], [2.943, 8.898, 17.046], [3.785, 0.113, 14.024], [2.539, 9.508, 19.106], [6.7, 3.098, 12.326], [1.687, 5.054, 17.648], [4.265, 6.454, 11.914], [10.076, 6.343, 13.986], [4.628, 6.363, 18.276], [2.03, 3.031, 17.658], [4.363, 3.852, 11.888]]}, "structure_after_r2SCAN": {"cell_angstrom": [10.5, 10.5, 30.0], "elements": "O Si Si O Si Si O O O O O O O O Si Si O Si O O Si O Si O O O O O O O O O Si Si Si Si O Si O O O O O O O O O Si Si Si O O Si O Si Si Si O O Si O Si O O O O O O O O Si O O O O Hf O Hf Hf O O Hf O O Hf O O O O O O O O O Hf O O O O Hf Hf O Hf Hf Hf O O Hf O Hf O O Hf Hf Hf O Hf O Hf Hf O Hf O O O O O O O O O O O O Hf O O Hf O O Hf Hf O O Zr Sr Sr O Sr O O O O O O Zr O Zr O O O O O O Zr Sr O Sr Zr Sr O Zr O O", "tags": "001111010100100111101010100001111000001110011111100001000101111000001001212112212111211222221112121212211222212222211212111111122121111222211212111111111111111111111111111111", "positions_angstrom": [[3.792, 8.636, 7.48], [7.759, 6.128, 5.748], [9.356, 1.153, 9.243], [4.706, 9.336, 12.052], [10.478, 8.731, 8.684], [0.771, 8.223, 11.402], [2.529, 9.743, 5.551], [4.152, 4.994, 9.663], [0.84, 8.974, 7.355], [9.54, 7.455, 8.546], [9.82, 1.981, 7.883], [0.315, 0.647, 5.863], [1.082, 8.456, 9.831], [5.934, 2.507, 5.457], [5.158, 8.145, 8.222], [1.344, 2.703, 14.14], [9.068, 5.101, 12.338], [3.207, 1.196, 8.882], [6.566, 0.907, 12.861], [5.305, 6.587, 7.839], [10.598, 0.746, 12.035], [7.894, 6.068, 7.358], [4.324, 3.474, 10.356], [7.062, 10.428, 5.411], [5.765, 2.813, 9.868], [6.581, 5.103, 5.299], [7.075, 1.338, 7.609], [5.059, 8.904, 5.174], [7.426, 7.683, 5.338], [4.904, 8.275, 9.798], [1.972, 7.454, 12.135], [7.876, 1.472, 9.833], [8.698, 6.267, 11.25], [0.003, 4.905, 5.886], [1.467, 10.311, 6.636], [2.9, 5.617, 5.68], [6.392, 8.9, 7.479], [5.436, 4.038, 5.765], [5.874, 0.083, 9.973], [3.068, 2.569, 9.798], [0.689, 2.014, 15.38], [0.161, 3.307, 5.733], [8.515, 2.015, 5.56], [7.226, 6.87, 11.417], [9.118, 0.496, 12.729], [10.37, 1.358, 10.53], [0.648, 9.717, 12.037], [9.921, 5.209, 13.776], [6.194, 1.437, 9.004], [7.073, 1.446, 5.991], [10.377, 5.223, 7.485], [4.625, 1.343, 8.189], [3.629, 8.592, 5.845], [8.849, 5.376, 9.838], [6.535, 8.962, 5.84], [9.963, 1.967, 6.263], [4.356, 5.309, 8.104], [1.14, 1.685, 12.812], [9.2, 5.596, 5.165], [7.882, 0.901, 13.795], [3.24, 10.474, 9.998], [4.576, 9.74, 10.533], [9.483, 10.007, 9.002], [1.372, 5.433, 5.212], [4.016, 4.548, 5.093], [2.956, 5.472, 7.306], [5.168, 4.098, 7.38], [2.117, 0.875, 7.71], [2.99, 2.887, 14.296], [3.246, 7.139, 5.273], [9.157, 5.873, 8.338], [7.744, 10.368, 15.01], [5.048, 8.318, 24.727], [3.386, 4.999, 19.254], [1.551, 11.132, 24.682], [6.812, 0.803, 20.578], [3.17, 7.514, 18.128], [1.55, 4.513, 23.192], [5.051, 9.764, 23.205], [10.244, 10.126, 19.137], [6.802, 5.928, 22.711], [3.506, 6.245, 20.746], [5.086, 7.284, 20.151], [8.628, 7.232, 20.841], [5.05, 4.512, 23.195], [8.302, 4.432, 17.418], [6.961, 10.18, 18.946], [6.802, 0.678, 22.721], [1.55, 5.878, 24.668], [8.548, 11.132, 24.682], [8.552, 5.879, 24.668], [3.3, 5.926, 22.712], [0.658, 5.138, 18.685], [8.56, 4.709, 20.408], [3.206, 0.678, 20.579], [8.548, 3.074, 24.723], [6.066, 5.065, 18.802], [8.548, 8.319, 24.726], [8.505, 1.99, 20.702], [6.799, 7.174, 24.298], [8.53, 8.732, 19.31], [5.048, 3.072, 24.726], [1.55, 9.766, 23.208], [1.679, 3.407, 19.423], [8.338, 3.151, 18.935], [3.301, 3.398, 22.91], [10.3, 8.651, 22.916], [8.55, 9.765, 23.206], [10.299, 0.678, 22.726], [6.894, 6.022, 20.492], [6.799, 8.651, 22.915], [3.299, 0.679, 22.723], [10.299, 7.173, 24.298], [10.298, 1.931, 24.307], [3.3, 7.174, 24.298], [1.542, 9.93, 21.017], [10.406, 6.141, 20.426], [1.55, 3.074, 24.722], [10.242, 0.969, 20.621], [6.799, 1.927, 24.304], [1.482, 9.386, 17.162], [1.435, 8.867, 19.14], [4.841, 10.812, 16.228], [5.036, 10.439, 21.092], [1.444, 4.677, 21.066], [6.127, 4.244, 14.286], [1.496, 1.941, 20.827], [10.299, 3.399, 22.912], [5.054, 11.13, 24.679], [1.705, 7.25, 20.504], [5.051, 5.878, 24.668], [5.536, 8.536, 16.967], [10.25, 7.567, 18.884], [3.582, 2.368, 19.56], [6.843, 10.28, 16.877], [10.301, 5.926, 22.71], [6.798, 3.399, 22.911], [8.549, 4.513, 23.193], [3.3, 8.652, 22.915], [5.117, 4.915, 21.199], [4.796, 3.555, 18.418], [3.3, 1.929, 24.305], [8.475, 9.984, 21.057], [1.55, 8.318, 24.726], [2.035, 7.192, 14.257], [7.571, 9.423, 11.34], [9.367, 6.659, 16.688], [3.016, 8.85, 14.908], [10.179, 0.521, 16.773], [3.538, 5.922, 14.024], [8.46, 9.071, 17.215], [10.32, 2.45, 18.954], [8.222, 2.401, 14.248], [6.356, 2.444, 19.365], [1.351, 6.484, 16.021], [7.51, 3.499, 15.817], [0.664, 4.148, 13.713], [4.338, 4.279, 15.036], [4.334, 5.61, 16.695], [5.494, 3.231, 16.546], [7.243, 7.213, 18.743], [7.866, 1.774, 17.13], [9.752, 7.539, 11.37], [8.858, 4.944, 14.952], [3.514, 9.393, 16.849], [4.2, 0.487, 13.823], [3.169, 10.069, 18.924], [7.027, 3.312, 12.108], [2.304, 5.643, 17.484], [4.594, 6.516, 11.841], [10.496, 6.715, 13.901], [5.278, 6.915, 18.07], [2.666, 3.633, 17.432], [4.576, 3.864, 11.87]]}, "run_times": ["melt and quench of 2 cells with the learned potential PET-MAD, 64 runs (174 atoms): 2,868 to 5,263 s each on 4 vCPUs (AMD EPYC, Intel Xeon).", "r²SCAN relaxation, 127 runs (174 atoms): 126 to 1,047 s each on 16 vCPUs (AMD EPYC, Intel Xeon).", "HSE06 single point, 4 runs (174 atoms): 421 to 773 s each on 16 vCPUs (AMD EPYC)."]}